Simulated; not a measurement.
{"formula": "Pt2Cu5Zn", "space_group": "Pbam", "property": "plasma frequency and Fermi velocity", "method": {"name": "r²SCAN", "program": "The DFT code and BoltzTraP2 26.3.1", "known_error": "In our tests on 28 metals, its plasma frequencies missed the measured ones by 13% in the median and were mostly too high, most of all in the magnets Fe and FeSn, at 1.7 and 2.6 times the measured."}, "notes": ["BoltzTraP2 interpolated the bands from 1170 irreducible k-points. The sums over the Fermi surface are at 300 K, without spin–orbit coupling. The plasma frequency is Drude's, unscreened. All electrons are taken to have one mean free path λ, which isn't calculated. Correlations that make electrons heavier are left out."], "structure": {"cell": {"a": 5.256, "b": 10.508, "c": 3.674}, "sites": [["Pt", "4g", 0.2432, 0.3766, 0], ["Cu", "2b", 0, 0, 0.5], ["Cu", "4g", 0.2406, 0.128, 0], ["Cu", "4h", 0.0077, 0.7514, 0.5], ["Zn", "2d", 0, 0.5, 0.5]], "relaxed_in": "r²SCAN", "starting_structure": "a calculated one from the Alexandria database"}, "values": {"plasma_frequency_eV": 5.77, "rms_fermi_velocity_1e5_m_per_s": 8.81, "resistivity_times_mean_free_path_1e-16_ohm_m2": 13.6, "lowest_plasma_frequency_eV": 5.6, "highest_plasma_frequency_eV": 5.94, "resistivity_times_mean_free_path_along_best_axis_1e-16_ohm_m2": 12.8, "resistivity_times_mean_free_path_along_worst_axis_1e-16_ohm_m2": 14.5}, "ground_state": {"method": "r²SCAN", "program": "dft", "energy_above_hull_meV_per_atom": 0, "magnetic_order": "none"}, "notes_on_the_results": {"notes": ["The plasma frequency is 5.94 eV along c, 5.77 along b and 5.60 along a, with a root mean square of 5.77. On their own k-mesh, these sums have 0.21 states per eV and atom at the Fermi level.", "The resistivity times λ is 12.8 × 10⁻¹⁶ Ω m² along c, 13.7 along b and 14.5 along a, with a harmonic mean of 13.6."]}, "run_times": {"this_property": ["r²SCAN single point with band energies, 8 runs (16 atoms, 216 k-points): from 10 s (bands at 80 k-points) to 61 s (bands at 585 k-points) on 16 vCPUs, summing to 6.0 min.", "BoltzTraP2, band interpolation and Boltzmann transport, 4 runs (16 atoms, 6 bands): from 9 s (80 irreducible k-points) to 15 s (1,170 irreducible k-points) on 4 vCPUs (AMD EPYC), summing to 43 s.", "Together these used 98 vCPU-minutes."]}}